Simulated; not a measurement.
{"formula": "Cu2HfTe3", "space_group": "C2/m", "property": "point defect", "of": {"defect": "Hf on Cu's site", "site": ["Cu", "4i", 0.0487, 0, 0.1492]}, "method": {"name": "HSE06 supercell at one k-point, with the atoms held where r²SCAN left them after a search in PBEsol, and corrected for its size", "program": "VASP 6.6.1, with our DFT code for the band gap and the permittivities, and pydefect 0.10.1 for the correction", "known_error": "This sort of defect wasn't checked systematically, but donors' levels deeper than 0.1 eV were 0.3 eV from measured ones on average, and anion vacancies' 0.5 eV."}, "notes": ["Where Hf has a partly filled d or f shell, its levels are less sure, since its structures and spins come from semilocal functionals, and a hybrid too can misplace such a shell.", "Each charge's spin was chosen at a k-point that splits degenerate levels, and in PBEsol unless another came close there, so a higher one may be the true one. Only the nearest neighbours are listed, so longer bonds may be left out.", "The remaining notes are on the crystal's structure and ground state.", "The ground state's two gaps alone don't show whether spin–orbit coupling has inverted the bands.", "r²SCAN puts Cu's and Ag's filled d levels too high, so such a compound's gap is typically 0.6 to 1.1 eV too narrow, and can close."], "caution": "Some of these results are doubtful; see the notes after them.", "structure": {"cell": {"a": 20.421, "b": 4.079, "c": 7.314, "beta": 98.89}, "sites": [["Cu", "4i", 0.0487, 0, 0.1492], ["Cu", "4i", 0.2859, 0, 0.5752], ["Hf", "4i", 0.3535, 0, 0.9469], ["Te", "4i", 0.0807, 0, 0.8226], ["Te", "4i", 0.2496, 0, 0.2176], ["Te", "4i", 0.4152, 0, 0.6389]], "relaxed_in": "r²SCAN", "starting_structure": "a measured one from the Crystallography Open Database"}, "values": {"host_band_gap_eV": 0.55, "stable_charges": [1, 0], "further_charges_may_be_stable": true, "transition_levels": [{"charges": "+1/0", "above_valence_band_eV": null, "below_conduction_band_eV": null}]}, "ground_state": {"method": "r²SCAN", "program": "our DFT code", "energy_above_hull_meV_per_atom": 0, "magnetic_order": "none"}, "notes_on_the_results": {"notes": ["Charges from +3 to −3 were calculated, in a supercell of 48 atoms whose images lie 11.0 Å apart. There, at one mean-value k-point, away from Γ, VASP relaxed 29 defect structures with PBEsol, and then, with r²SCAN, the best at each charge that the defect held. A relaxation stops, often at its first step in the second functional, once it is predicted to gain under 4 meV more in the first or 8 meV in the second, and that gain is counted. One that runs out of steps may have up to 50 meV left. The size correction (after Kumagai and Oba) uses a static permittivity of 11 to 22 by axis, from our DFT code's perturbation theory with r²SCAN. That functional gives this crystal a direct gap of only 0.42 eV, so the permittivity is a rough one, from a coarse k-mesh that avoids the points of high symmetry. Of two sites it is on the one that is lowest at a charge of +3, by 0.40 eV in PBEsol. Its other charges were started only there, and on another site its levels may differ.", "VASP then ran HSE06 on six of the defect's structures and on the perfect cell, with the atoms held. Those are the states that were stable in r²SCAN or might become so, with any other spin that lay lowest in PBEsol but that neither of the two could hold, and the hybrid hasn't tested any other charge. The valence-band top is the perfect cell's highest level, moved by r²SCAN's step from its k-point to the true top, and the gap of 0.5 eV is HSE06's by our DFT code. These values leave out spin–orbit coupling, which narrows the ground state's gap by 0.10 eV.", "As the Fermi level rises through the gap, the defect's charge goes from +1 to 0. (+1/0) isn't settled: at a charge of 0, a further electron may well be held like the one before it, but this method can't show by how much. It isn't known whether the defect can turn negative.", "Counting from the valence-band top, the study from r²SCAN's energies, in the same gap, has (+2/+1) at 0.02 eV; (+1/0) not settled.", "At a charge of +1, with two unpaired electrons and 90% of the atoms' spin on three Hf, it has 4 Te at 2.72 to 2.82 Å, 1 Cu at 2.87 Å and 2 Hf at 3.16 Å, where Cu had 4 Te at 2.57 to 2.68 Å, 1 Cu at 2.72 Å and 2 Hf at 3.01 Å, and lies 0.3 Å off the site.", "These further numbers aren't settled. By HSE06's own states, at +3, +2, +1, 0 and −1, (+1/0) lies 0.01 eV inside the conduction band."]}, "run_times": {"this_property": ["Our DFT code, r²SCAN single point (12 atoms, 36 k-points): 8 s on 4 vCPUs (AMD EPYC 9R45).", "Our DFT code, HSE06 single point with band energies, 3 runs (12 atoms, 64 k-points): from 3.5 min (bands at 3 k-points) to 6.2 min (bands at 10 k-points) on 16 vCPUs (AMD EPYC), summing to 15 min.", "Our DFT code, HSE06 single point (12 atoms, 64 k-points): 3.0 min on 16 vCPUs (AMD EPYC).", "Our DFT code, r²SCAN single point with band energies (12 atoms, 80 k-points, bands at 4 k-points): 13 s on 4 vCPUs (Intel Xeon 6975P-C).", "Our DFT code, r²SCAN DFPT permittivity and Born charges with their ground state (12 atoms, 36 k-points): 3.2 min on 16 vCPUs (AMD EPYC).", "Our DFT code, r²SCAN DFPT Γ-point phonons with their ground state (12 atoms, 36 k-points): 29 min on 16 vCPUs (Intel Xeon).", "pydefect, finite-size charge corrections, 48 runs: 2 to 4 s each on 4 vCPUs (AMD EPYC), summing to 2.0 min.", "Its runs, timed or not, include those on the perfect crystal, and the semilocal search for the defect's structures."]}}